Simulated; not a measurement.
{"material": "amorphous SiO₂/largely crystalline HfO₂ with an oxide layer of 75% Cs and 25% Pb", "family": "dipole layers between amorphous silica and largely crystalline hafnia", "design": {"dopant": "Cs", "codopant": "Pb", "share": 25}, "added_cations_1e14_per_cm2": {"Cs": 5.44, "Pb": 1.81}, "method": "Learned potentials made this structure. NEP89 quenched the two films, and PET-MAD relaxed them, and then, with every mass set to 25 u, melted the middle of the stack at 5000 K, held it at 3200 K for 4.5 ps, cooled it to 1400 K in 9 ps and then to 100 K, and relaxed it. r²SCAN at 500 eV (PAW, Γ point, dipole correction) then relaxed it for up to 12 steps, towards 0.12 eV/Å. Atoms tagged 0 stayed where the potentials put them, and those tagged 2 moved as one body. The undoped stacks' and crystalline oxides' values were calculated beforehand in the DFT code, with the same PAW files. A threshold shift is the vacuum step of a blank, which is the same stack with a layer of HfO₂, less this stack's.", "check_against_measurements": "This method missed its check: for six elements, differences between mean shifts were 0.32 V off, where 0.25 was allowed and predicting no change gives 0.44. That supports a large change's direction, and not its size. The other quantities are unchecked. No measured shift was compared for Cs. No measured shift was compared for Pb.", "limits": "There is no silicon channel, gate metal or fixed charge, and the layer was put at the interface by hand. The potentials have no explicit long-range electrostatics. PET-MAD's energies favour large dipoles more than r²SCAN's do, so it probably exaggerates differences between layers. The slab's free faces can set its gap. The melt's height is fixed by an assumed volume for each oxide, which the added thickness mostly repeats.", "note": "This is one small glass. Its step scatters from glass to glass by 0.6 to 1.2 V, depending on the layer, so only the mean of many is a prediction. A state's shares are as the DFT code divides it among the atoms, and another division would give other shares.", "zero_of_the_shifts": "The blank only adds HfO₂ to HfO₂, which should shift nothing, yet its vacuum step lies 0.26 ± 0.05 V from that of the stack with no layer, for an unknown cause. So the zero of these shifts is unsure by about that much, and those from the blank were mostly more negative than the measured ones.", "threshold_shift_of_all_cells_V": {"mean": -2.036, "standard_error": 0.105, "cells": 127, "mean_from_the_stack_with_no_layer": -1.767}, "r2SCAN": {"vacuum_step_hafnia_less_silica_eV": -0.664, "slab_gap_eV": 3.356, "highest_filled_state_shares": {"Si": 0.04, "O": 0.89, "Hf": 0.01, "Pb": 0.04, "Cs": 0.02}, "lowest_empty_state_shares": {"Si": 0.0, "O": 0.44, "Hf": 0.56, "Pb": 0.0, "Cs": 0.0}, "threshold_shift_V": -1.189, "largest_force_left_eV_per_angstrom": 0.057, "dopants": {"Cs": {"effective_coordination_number": 5.69, "oxygen_bond_angstrom": 3.063, "share_of_its_oxygens_on_Si": 0.52, "share_of_its_oxygens_on_Hf": 0.48}, "Pb": {"effective_coordination_number": 3.11, "oxygen_bond_angstrom": 2.268, "share_of_its_oxygens_on_Si": 0.43, "share_of_its_oxygens_on_Hf": 0.57}}, "Si_O_Si_bridges": 47, "oxygens_on_one_Si": 3, "O_O_bonds": 0}, "structure_from_the_learned_potentials": {"cell_angstrom": [10.5, 10.5, 30.0], "elements": "Si Si Si O O O O O Si O O O O O O O O O Si O Si O O O Si O O O O O Si O Si O O Si Si O Si Si Si O O O Si O O O Si O O Si O Si Si O O O O O O O O Si O O O Si Si O Si Si Hf O O Hf Hf O Hf O O O O O O Hf O Hf O Hf Hf O O Hf Hf O O O O Hf O O Hf O O O O Hf Hf Hf O Hf O O O O O Hf O O O O O Hf O Hf Hf O Hf O O O Hf O Hf O O O O O Hf O O O Pb Cs Cs O O O Cs O O Cs Cs Cs Pb", "tags": "1010001100100101101101001010101101011000111101100110110100011001010110001221222122211212222212121222111211211122111121211121212211112222212111211111111111111", "positions_angstrom": [[5.834, 7.668, 11.303], [5.356, 6.507, 5.737], [5.528, 1.593, 9.065], [4.18, 5.397, 5.576], [1.628, 4.806, 5.505], [1.114, 8.47, 7.671], [4.805, 2.591, 10.136], [4.684, 4.063, 12.347], [8.049, 5.33, 5.949], [6.78, 2.412, 8.402], [1.952, 9.997, 12.178], [6.089, 2.103, 5.885], [2.906, 4.525, 7.8], [3.011, 1.98, 12.061], [0.042, 10.028, 5.872], [8.542, 2.959, 11.046], [4.578, 6.794, 11.986], [6.75, 5.894, 5.144], [2.774, 5.629, 9.001], [5.943, 9.135, 12.058], [1.043, 8.726, 6.079], [5.442, 7.902, 9.703], [2.514, 9.02, 5.52], [9.442, 9.755, 8.205], [0.55, 1.576, 9.438], [4.476, 9.098, 7.423], [9.981, 9.43, 12.683], [7.927, 3.803, 6.457], [4.241, 10.491, 10.976], [8.487, 1.21, 6.654], [9.738, 3.932, 10.556], [1.988, 0.97, 9.872], [0.017, 8.71, 8.829], [10.323, 4.958, 11.7], [3.513, 2.834, 5.863], [2.78, 0.543, 11.234], [8.977, 1.384, 11.641], [0.571, 7.324, 5.419], [4.574, 1.642, 6.236], [4.758, 7.742, 8.257], [4.512, 2.539, 11.749], [9.878, 0.893, 10.333], [6.275, 0.388, 9.8], [5.628, 1.555, 12.378], [0.358, 5.767, 5.858], [0.481, 3.153, 9.849], [0.737, 9.073, 10.188], [5.62, 6.753, 7.32], [9.351, 6.058, 8.383], [1.427, 5.928, 9.876], [9.093, 4.864, 9.399], [4.083, 9.208, 5.842], [3.753, 5.098, 10.174], [1.108, 5.926, 11.489], [9.804, 0.37, 7.076], [9.606, 7.412, 9.173], [4.896, 7.964, 5.118], [0.142, 5.61, 7.478], [4.504, 1.344, 7.841], [7.691, 0.375, 11.825], [2.364, 5.324, 12.352], [0.369, 1.413, 7.781], [4.37, 0.25, 5.419], [3.873, 5.367, 11.774], [9.456, 5.36, 5.122], [0.951, 7.394, 12.122], [3.315, 7.041, 8.424], [0.705, 8.993, 11.807], [6.004, 0.183, 11.429], [8.207, 6.273, 7.269], [3.06, 4.377, 6.177], [7.349, 2.369, 6.866], [10.233, 5.965, 19.403], [9.886, 5.132, 24.826], [6.389, 7.939, 24.881], [8.188, 7.995, 20.841], [1.14, 9.09, 24.45], [9.888, 10.382, 24.827], [8.137, 3.84, 24.455], [7.568, 10.094, 15.092], [1.138, 7.62, 23.06], [1.136, 5.096, 22.868], [2.887, 5.132, 24.821], [7.951, 2.552, 19.23], [9.741, 4.776, 17.826], [2.888, 1.256, 23.351], [9.823, 1.982, 21.359], [8.14, 9.089, 24.455], [6.385, 2.69, 24.882], [6.387, 1.253, 23.357], [1.137, 3.84, 24.45], [8.135, 2.369, 23.068], [6.593, 1.614, 21.226], [2.889, 6.506, 23.352], [8.006, 3.328, 21.172], [4.646, 10.346, 22.869], [6.408, 6.888, 21.22], [2.889, 7.942, 24.877], [4.643, 5.096, 22.87], [4.638, 3.84, 24.452], [2.746, 2.288, 21.111], [4.026, 4.266, 19.345], [0.07, 9.23, 18.778], [8.138, 7.619, 23.066], [9.741, 6.76, 21.284], [4.561, 1.512, 19.339], [8.137, 5.093, 22.871], [2.936, 6.114, 19.185], [8.612, 0.138, 16.609], [2.571, 1.396, 19.019], [4.64, 7.62, 23.063], [9.886, 1.254, 23.354], [3.241, 6.904, 21.173], [9.587, 4.293, 20.446], [9.609, 0.648, 18.575], [6.325, 4.189, 20.782], [8.137, 10.344, 22.872], [7.766, 0.46, 19.771], [6.387, 5.13, 24.829], [2.734, 1.982, 17.167], [2.854, 5.543, 17.258], [0.924, 2.587, 19.192], [1.136, 10.345, 22.868], [9.646, 2.782, 18.194], [9.891, 7.942, 24.878], [4.886, 8.069, 20.812], [4.641, 9.09, 24.452], [1.136, 2.369, 23.06], [0.885, 3.339, 21.086], [1.124, 7.353, 18.806], [9.256, 9.617, 20.407], [1.461, 5.047, 20.096], [6.389, 6.504, 23.355], [4.638, 2.371, 23.062], [9.887, 6.505, 23.353], [6.388, 10.38, 24.83], [2.889, 10.383, 24.82], [10.055, 9.232, 16.864], [2.886, 2.692, 24.876], [4.502, 7.51, 18.996], [4.785, 2.917, 20.699], [1.852, 10.087, 18.971], [9.888, 2.692, 24.879], [7.16, 0.018, 17.962], [4.033, 3.73, 17.037], [6.436, 4.934, 9.558], [4.798, 9.651, 16.752], [9.716, 1.759, 12.969], [9.193, 2.072, 16.399], [8.816, 7.444, 19.007], [0.77, 6.658, 15.559], [7.185, 6.917, 11.548], [6.569, 9.338, 20.414], [7.649, 3.312, 14.103], [1.24, 1.145, 14.617], [6.714, 5.622, 18.178], [8.055, 8.617, 13.391]]}, "structure_after_r2SCAN": {"cell_angstrom": [10.5, 10.5, 30.0], "elements": "Si Si Si O O O O O Si O O O O O O O O O Si O Si O O O Si O O O O O Si O Si O O Si Si O Si Si Si O O O Si O O O Si O O Si O Si Si O O O O O O O O Si O O O Si Si O Si Si Hf O O Hf Hf O Hf O O O O O O Hf O Hf O Hf Hf O O Hf Hf O O O O Hf O O Hf O O O O Hf Hf Hf O Hf O O O O O Hf O O O O O Hf O Hf Hf O Hf O O O Hf O Hf O O O O O Hf O O O Pb Cs Cs O O O Cs O O Cs Cs Cs Pb", "tags": "1010001100100101101101001010101101011000111101100110110100011001010110001221222122211212222212121222111211211122111121211121212211112222212111211111111111111", "positions_angstrom": [[5.878, 7.656, 11.294], [5.356, 6.507, 5.737], [5.536, 1.583, 9.058], [4.18, 5.397, 5.576], [1.628, 4.806, 5.505], [1.114, 8.47, 7.671], [4.824, 2.582, 10.131], [4.692, 4.039, 12.334], [8.049, 5.33, 5.949], [6.78, 2.412, 8.402], [1.994, 9.958, 12.158], [6.089, 2.103, 5.885], [2.906, 4.525, 7.8], [3.02, 1.953, 12.043], [0.042, 10.028, 5.872], [8.543, 2.948, 11.012], [4.632, 6.767, 11.996], [6.75, 5.894, 5.144], [2.783, 5.627, 9.002], [5.94, 9.132, 12.037], [1.043, 8.726, 6.079], [5.444, 7.889, 9.702], [2.514, 9.02, 5.52], [9.442, 9.755, 8.205], [0.559, 1.574, 9.43], [4.476, 9.098, 7.423], [10.013, 9.448, 12.687], [7.927, 3.803, 6.457], [4.253, 10.483, 10.927], [8.487, 1.21, 6.654], [9.752, 3.923, 10.553], [1.988, 0.95, 9.862], [0.017, 8.71, 8.829], [10.347, 4.935, 11.7], [3.513, 2.834, 5.863], [2.793, 0.52, 11.212], [8.987, 1.384, 11.61], [0.571, 7.324, 5.419], [4.574, 1.642, 6.236], [4.758, 7.742, 8.257], [4.519, 2.518, 11.737], [9.876, 0.884, 10.302], [6.293, 0.375, 9.779], [5.624, 1.521, 12.368], [0.358, 5.767, 5.858], [0.498, 3.147, 9.848], [0.735, 9.063, 10.189], [5.62, 6.753, 7.32], [9.351, 6.058, 8.383], [1.439, 5.925, 9.881], [9.112, 4.856, 9.394], [4.083, 9.208, 5.842], [3.771, 5.093, 10.167], [1.127, 5.912, 11.494], [9.804, 0.37, 7.076], [9.607, 7.412, 9.167], [4.896, 7.964, 5.118], [0.142, 5.61, 7.478], [4.504, 1.344, 7.841], [7.704, 0.37, 11.808], [2.392, 5.318, 12.349], [0.369, 1.413, 7.781], [4.37, 0.25, 5.419], [3.899, 5.356, 11.764], [9.456, 5.36, 5.122], [0.959, 7.38, 12.121], [3.315, 7.041, 8.424], [0.722, 8.977, 11.808], [6.005, 0.166, 11.403], [8.207, 6.273, 7.269], [3.06, 4.377, 6.177], [7.349, 2.369, 6.866], [10.247, 6.161, 19.388], [9.913, 5.265, 24.792], [6.416, 8.072, 24.847], [8.212, 8.189, 20.831], [1.167, 9.223, 24.416], [9.915, 10.514, 24.793], [8.164, 3.972, 24.421], [7.689, 10.39, 14.993], [1.165, 7.753, 23.026], [1.163, 5.228, 22.834], [2.914, 5.265, 24.787], [7.954, 2.729, 19.196], [9.747, 4.985, 17.796], [2.915, 1.389, 23.317], [9.848, 2.16, 21.33], [8.167, 9.222, 24.42], [6.412, 2.822, 24.848], [6.414, 1.386, 23.323], [1.164, 3.973, 24.415], [8.162, 2.501, 23.034], [6.611, 1.782, 21.19], [2.916, 6.639, 23.317], [8.031, 3.497, 21.142], [4.673, 10.478, 22.835], [6.439, 7.077, 21.2], [2.916, 8.075, 24.843], [4.67, 5.229, 22.836], [4.665, 3.972, 24.418], [2.776, 2.482, 21.058], [4.044, 4.484, 19.318], [0.103, 9.44, 18.748], [8.166, 7.752, 23.031], [9.756, 6.926, 21.262], [4.595, 1.743, 19.26], [8.164, 5.225, 22.837], [2.945, 6.336, 19.188], [8.662, 0.349, 16.592], [2.597, 1.638, 18.948], [4.668, 7.753, 23.029], [9.913, 1.386, 23.32], [3.249, 7.1, 21.164], [9.606, 4.452, 20.383], [9.616, 0.846, 18.544], [6.358, 4.368, 20.758], [8.164, 10.476, 22.838], [7.772, 0.634, 19.717], [6.414, 5.263, 24.794], [2.734, 2.251, 17.108], [2.863, 5.803, 17.238], [0.942, 2.788, 19.158], [1.163, 10.478, 22.833], [9.66, 2.996, 18.188], [9.918, 8.074, 24.844], [4.917, 8.271, 20.829], [4.669, 9.223, 24.418], [1.163, 2.502, 23.026], [0.91, 3.521, 21.057], [1.141, 7.563, 18.806], [9.282, 9.807, 20.376], [1.478, 5.238, 20.072], [6.416, 6.636, 23.321], [4.666, 2.503, 23.028], [9.914, 6.637, 23.319], [6.415, 10.513, 24.796], [2.916, 10.515, 24.786], [10.097, 9.431, 16.832], [2.913, 2.825, 24.841], [4.515, 7.734, 19.011], [4.815, 3.108, 20.656], [1.879, 10.329, 18.861], [9.915, 2.824, 24.845], [7.175, 0.187, 17.9], [4.043, 3.998, 17.008], [6.455, 4.936, 9.578], [4.732, 9.868, 16.809], [9.751, 1.777, 12.918], [9.228, 2.287, 16.383], [8.823, 7.626, 18.998], [0.702, 6.762, 15.619], [7.239, 6.926, 11.51], [6.585, 9.529, 20.396], [7.613, 3.248, 14.085], [1.263, 1.205, 14.612], [6.727, 5.889, 18.131], [8.055, 8.811, 13.442]]}, "run_times": ["melt and quench of 2 cells with the learned potential PET-MAD, 64 runs (157 atoms): 2,016 to 4,639 s each on 4 vCPUs (AMD EPYC, Intel Xeon).", "r²SCAN relaxation, 127 runs (157 atoms): 111 to 1,214 s each on 16 vCPUs (AMD EPYC, Intel Xeon).", "HSE06 single point, 4 runs (157 atoms): 427 to 659 s each on 16 vCPUs (AMD EPYC)."]}